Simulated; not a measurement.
{"formula": "HfTiZn2", "space_group": "P4/mmm", "property": "optical response and colour of a metal", "method": {"name": "r²SCAN", "program": "dft", "known_error": "In our tests on 21 metals, its reflectance near 633 nm missed the measured one by 4 percentage points in the median, but by 19 to 28 in copper, TiN and AuAl₂, and in an earlier test by 38 in VN."}, "notes": ["The spectrum is that of independent particles, without local fields or spin–orbit coupling. The free electrons' damping isn't calculated, but taken as 0.1 eV. The transitions between bands are smeared by 0.1 eV, and their lifetimes, which would smooth peaks and dips, are left out.", "A reflectance is a flat surface's at normal incidence, and the colour is that of its mirror reflection in daylight. They and ε are means over polarisations. The film is free-standing and has that mean ε, and the sunlight is AM1.5G. The sphere is far smaller than the wavelength, and a value for a range is a mean over photon energy.", "These are the figures of the magnetic order that is given, and can change much with that order. The plasma energy and colour can be far off if the moments are false.", "The lowest plasmon is taken as the first energy at which ε₁ rises through zero with an ε₂ under 2, or under 5 if that zero is sharp. The strongest peak of energy loss can lie far higher. Over 8 eV ε₁ often grazes zero, so the plasmon can be many eV wide, and another zero could have counted. Its energy hasn't been tested against measurement.", "The remaining notes are on the crystal's structure and ground state.", "A non-collinear magnetic order, of which none was calculated, may be lower.", "r²SCAN can give a metal moments that are too large, or that the real one lacks, and can choose the wrong order."], "values": {"unscreened_plasma_energy_of_free_electrons_eV": 4.56, "least_unscreened_plasma_energy_over_polarisations_eV": 3.59, "polarisation_of_plasmon_and_onset": "across c", "lowest_plasmon_eV": 14.73, "interband_onset_eV": null, "reflectance_percent": {"450 nm": 49, "550 nm": 49, "633 nm": 53, "650 nm": 53}, "permittivity_at_633_nm": {"ε1": -1.1, "ε2": 18}, "interband_ε2": {"0.5 eV": 29, "0.75 eV": 22, "1 eV": 25, "1.25 eV": 28, "1.5 eV": 24, "2 eV": 17, "3 eV": 12, "5 eV": 8.1}, "plasmonic_quality_−ε1/ε2_at_633_nm": 0.06, "colour_CIELAB": {"L*": 76, "a*": 2, "b*": 1, "C*": 2}, "sunlight_absorbed_by_an_opaque_piece_percent": 44, "daylight_through_a_10_nm_film_percent": 28, "width_of_hyperbolic_range_eV": 0.0, "absorption_of_a_small_sphere_in_water_um2_per_um3": {"400 to 700 nm": 17, "700 to 1350 nm": 5.7}, "mean_interband_ε2_from_800_to_2500_nm": 25}, "structure": {"cell": {"a": 4.162, "c": 3.85}, "sites": [["Hf", "1a", 0, 0, 0], ["Ti", "1c", 0.5, 0.5, 0], ["Zn", "2e", 0, 0.5, 0.5]], "relaxed_in": "r²SCAN", "starting_structure": "a calculated one from the Alexandria database"}, "ground_state": {"method": "r²SCAN", "program": "dft", "energy_above_hull_meV_per_atom": 34, "magnetic_order": "antiferromagnetic"}, "notes_on_the_results": {"notes": ["The free electrons' plasma energy is 4.56 eV (5.0 across c and 3.6 along c). The plasmon is given for light polarised across c, where the crystal conducts best. That polarisation's ε₁ first rises through zero at 2.10 eV, but with an ε₂ of 15 that is too damped to count as a plasmon. The lowest zero that is sharp, or has little loss, is the plasmon at 14.73 eV.", "Up to 8 eV, the mean ε₂ of the transitions between bands has a local peak of 28 at 1.3 eV. For light polarised across c, the ε₂ of the transitions between bands is already over 1 at 0.3 eV, the lowest energy that is looked at, so no onset is given. A clear window, in which it stays under 1 just above the plasmon, is looked for only where the plasmon lies under 5 eV.", "At 633 nm, depending on the polarisation, it reflects 51% across c and 57% along c, a contrast of 6 points.", "The absorption of a small sphere of it in water has no strong, clear peak between 0.5 and 5 eV, but rises to 50 μm² per μm³ by 5 eV. The sphere's plasmon needs ε₁ near −3.5 and a small ε₂.", "From 4.72 eV to 6.53 eV, ε₁ is negative for one polarisation and positive for another, and that is the widest of several such stretches. But to count as hyperbolic it has to be larger in size than ε₂ in both, and no such range is 0.05 eV wide. Within that stretch it comes nearest at 5.44 eV, where ε is −2.5 + 8.9i across c and 2.2 + 7.9i along c."]}, "run_times": {"this_property": ["r²SCAN single point with independent-particle optics (8 atoms, 1,536 k-points, 384-point k-mesh for the optics, 125 bands, k·p interpolation between the k-points, spin-polarised): 64 s on 16 vCPUs (Intel Xeon)."]}}